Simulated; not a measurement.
{"formula": "CrNi14Ga", "space_group": "P4/mmm", "property": "relaxed structure and formation energy", "method": {"name": "r²SCAN", "program": "dft", "known_error": "On magnetic metals in our tests, it missed measured formation enthalpies by 0.08 eV per atom and volumes by 2% on average. Its competing phases and elements may have used any of our builds. Put on one zero, their energies agreed within 0.13 meV per atom in nine of ten, but about one magnetic run in fifty ended in another state."}, "notes": ["A learned potential took the relaxation's first steps, and DFT finished it. No distortion of lower symmetry was looked for, except any that an order of spins or orbitals brings, so the crystal may be unstable against one.", "The hull is built from a list of measured and predicted phases of these elements, in the same method. Most of those were relaxed by a learned potential and then loosely by DFT, which in a few left the potential's cell as it was.", "In our tests the cohesive energies of 22 transition metals missed by 0.4 eV per atom on average, and a compound carries its elements' errors in proportion.", "The states at the Fermi level are averaged over about 0.1 eV.", "A label such as Ni1 counts that element's sites, in the structure's order.", "Our list of phases has no other structure of this formula, so none was compared.", "r²SCAN puts the magnetic metals Cr, Fe and Co too low in energy beside many of their compounds, so one that has been made can seem unstable, most of all where that element is among its competing phases. In our tests, the formation energies of CoSb, Co₂P, Zr₂Co, HfCo₂, FeGe, FeSi and Cr₃Si lay about 0.1 to 0.2 eV per atom above measured ones, but those of Pt's alloys with Cr or Fe (CrPt₃, FePt, FePt₃ and Fe₃Pt) lay about as far below.", "r²SCAN can give a metal moments that are too large, or that the real one lacks, and can choose the wrong order."], "values": {"formation_energy_eV_per_atom": -0.047, "energy_above_hull_meV_per_atom": 23, "cohesive_energy_eV_per_atom": 4.51, "band_gap_eV": 0.0, "states_at_fermi_level_per_eV_per_atom": 0.94, "unenhanced_sommerfeld_coefficient_mJ_per_K2_per_mol_of_atoms": 2.22, "density_g_per_cm3": 9.05, "volume_Å3_per_atom": 10.81, "magnetic_order": "ferrimagnetic", "kind_of_order_is_decided_in_this_method": true, "net_moment_μB_per_formula_unit": 5.26, "dimensions_of_bonding": 3, "is_polar": false, "nearest_neighbours_Å": {"Ni–Ni": 2.45, "Cr–Ni": 2.48, "Ni–Ga": 2.48}, "neighbours": {"Cr": "12 Ni (4 at 2.48 and 8 at 2.51 Å) [cuboctahedron]", "Ni1, Ni2 and Ni3": "12 Ni at 2.45 to 2.48 Å [cuboctahedron]", "Ni4": "2 Cr at 2.48 Å, 2 Ga at 2.48 Å and 8 Ni at 2.51 Å [cuboctahedron]", "Ni5": "10 Ni at 2.45 to 2.51 Å, 1 Cr at 2.51 Å and 1 Ga at 2.51 Å [cuboctahedron]", "Ga": "12 Ni (4 at 2.48 and 8 at 2.51 Å) [cuboctahedron]"}, "shortest_distances_of_other_pairs_Å": {"Cr–Ga": 3.51}, "lowest_mixture_of_other_formulas": [{"formula": "Ni", "share_of_atoms": 0.625}, {"formula": "CrNi12Ga3", "space_group": "P4/mmm", "share_of_atoms": 0.333, "formation_energy_eV_per_atom": -0.21, "structure_is_from": "Alexandria"}, {"formula": "Cr", "share_of_atoms": 0.042}], "energy_above_that_mixture_meV_per_atom": 23}, "structure": {"cell": {"a": 4.96, "c": 7.034}, "sites": [["Cr", "1a", 0, 0, 0], ["Ni", "1b", 0, 0, 0.5], ["Ni", "1d", 0.5, 0.5, 0.5], ["Ni", "2e", 0, 0.5, 0.5], ["Ni", "2f", 0, 0.5, 0], ["Ni", "8r", 0.2493, 0.2493, 0.2551], ["Ga", "1c", 0.5, 0.5, 0]], "relaxed_in": "r²SCAN", "before_relaxation": {"source": "a calculated one from the Alexandria database", "space_group": "P4/mmm", "cell": {"a": 5.014, "c": 7.044}, "sites": [["Cr", "1a", 0, 0, 0], ["Ni", "1b", 0, 0, 0.5], ["Ni", "1d", 0.5, 0.5, 0.5], ["Ni", "2e", 0, 0.5, 0.5], ["Ni", "2f", 0, 0.5, 0], ["Ni", "8r", 0.2478, 0.2478, 0.2521], ["Ga", "1c", 0.5, 0.5, 0]]}}, "notes_on_the_results": {"notes": ["The formation energy is relative to antiferromagnetic bcc Cr, ferromagnetic fcc Ni and α-Ga.", "The relaxed crystal is itself among the listed phases, one from Alexandria."]}, "run_times": {"relaxation_and_ground_state": ["The learned potential PET-OMat, first guess at the structure, which DFT may not use (16 atoms): 8 s on 4 vCPUs (AMD EPYC).", "r²SCAN single point, 5 runs (16 atoms): from 14 s (256 k-points, light settings) to 36 s (256 k-points, spin-polarised, light settings) on 4 vCPUs (AMD EPYC), summing to 2.3 min.", "r²SCAN single point, 5 runs (spin-polarised): from 33 s (32 atoms, 128 k-points, light settings) to 1.7 min (64 atoms, 64 k-points, light settings) on 16 vCPUs (AMD EPYC), summing to 5.3 min.", "r²SCAN relaxation, 2 runs (16 atoms, 216 k-points, spin-polarised): 19 s (4 steps) and 23 s (6 steps) on 16 vCPUs.", "r²SCAN single point, 6 runs (spin-polarised, light settings): from 38 s (32 atoms, 128 k-points) to 9.7 min (64 atoms, 64 k-points) on 16 vCPUs (AMD EPYC), summing to 16 min.", "r²SCAN single point with band energies (16 atoms, 1,210 k-points, bands at 144 k-points, spin-polarised): 49 s on 16 vCPUs (AMD EPYC).", "Together these used 6.1 vCPU-hours."]}}